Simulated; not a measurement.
{"formula": "MnSn2F6", "space_group": "C2/c", "property": "effective masses", "method": {"name": "r²SCAN+U+rVV10 without spin–orbit coupling or phonons, as the bare bands' conductivity masses, averaged over each edge's carriers at 300 K", "program": "The DFT code and BoltzTraP2 26.3.1"}, "notes": ["A carrier's mass is the harmonic mean over directions.", "The distance to the next band is the least at one k-point, among the states within 0.1 eV of the edge.", "A density-of-states mass is that of one band with both spins which would hold as many carriers.", "The moments are held in their order, which a real crystal may have lost at 300 K. Another order, even of nearly the same energy, can halve or double a heavy mass.", "These masses can depend strongly on the U, and with the same U two codes differed by a quarter in one of our tests. Real carriers in such a crystal may hop as small polarons, which are left out.", "Coordinates of k are in the reciprocal axes of the conventional cell.", "The remaining notes are on the crystal's structure and ground state.", "In our tests on five chlorides and bromides, the gap in r²SCAN with a U was up to 1.5 eV too narrow. We have tested no fluoride, whose gap may be several eV too narrow.", "r²SCAN+U+rVV10 can choose the wrong magnetic order, or give one to a crystal that really has none."], "caution": "Some of these results are doubtful; see the notes after them.", "structure": {"cell": {"a": 9.199, "b": 13.204, "c": 5.283, "beta": 100.57}, "sites": [["Mn", "4e", 0, 0.0842, 0.25], ["Sn", "8f", 0.1829, 0.3986, 0.0384], ["F", "8f", 0.1206, 0.4336, 0.6398], ["F", "8f", 0.1267, 0.1794, 0.0767], ["F", "8f", 0.1441, 0.0172, 0.5661]], "relaxed_in": "r²SCAN+U+rVV10 (U = 1.7 eV on Mn)", "starting_structure": "a calculated one from the Alexandria database"}, "values": {"electron_mass_mₑ": 1.0, "electron_masses_by_direction_mₑ": {"along [10−1]": 0.71, "at 28° from the normal to the ab plane": 1.1, "along b": 1.5}, "electron_density_of_states_mass_mₑ": 0.64, "effective_density_of_conduction_states_at_300_K_per_cm3": 1.3e+19, "conduction_bottom_at": "zone-boundary point k = (0, 1, 0)", "distance_to_the_next_conduction_band_of_its_spin_eV": 0.62, "distance_to_the_conduction_bottom_of_the_other_spin_eV": 0.19, "hole_mass_mₑ": 3.3, "hole_masses_by_direction_mₑ": {"at 4° from [10−1]": 2.1, "along b": 3.5, "at 26° from [101]": 7.1}, "hole_density_of_states_mass_mₑ": 2.1, "effective_density_of_valence_states_at_300_K_per_cm3": 7.4e+19, "valence_top_at": "Γ", "distance_to_the_next_valence_band_of_its_spin_eV": 0.24, "distance_to_the_valence_top_of_the_other_spin_eV": 0.38}, "ground_state": {"method": "r²SCAN+U+rVV10", "program": "dft", "energy_above_hull_meV_per_atom": 87, "magnetic_order": "ferromagnetic", "kind_of_order_is_decided_in_this_method": false}, "notes_on_the_results": {"notes": ["The remaining notes are on the crystal's structure and ground state.", "The magnetic order is undecided, since the lowest states are too close to rank with confidence.", "The gap depends on the order: in r²SCAN+U+rVV10 and on the same k-points, another state, with opposed spins and no net moment, has a gap that is 0.15 eV wider."], "on_the_method": {"known_error": "We have no test on magnets or on bands as narrow as its holes', whose masses depend strongly on the functional and the U, and whose real carriers often hop as small polarons."}}, "run_times": {"this_property": ["r²SCAN+U+rVV10 single point with band energies, 5 runs (18 atoms, 128 k-points, spin-polarised): from 30 s (bands at 54 k-points) to 63 s (bands at 320 k-points) on 16 vCPUs (AMD EPYC), summing to 4.0 min.", "BoltzTraP2, band interpolation and Boltzmann transport (18 atoms, 10 bands, 462 irreducible k-points): 11 s on 4 vCPUs (Intel Xeon).", "Together these used 64 vCPU-minutes."]}}